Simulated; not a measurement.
{"formula": "C14H24Br3CoN4", "space_group": "P-1", "property": "electric field gradients and quadrupole couplings", "method": {"name": "r²SCAN+rVV10", "program": "dft", "known_error": "In our tests on 74 crystals, 83 quadrupole couplings of various elements lay typically 10% from the measured ones, and within 25% four times in five, though small ones can be far off."}, "notes": ["The gradients are for atoms at rest. Vzz is the tensor's principal value of largest size. A coupling is the size of eQVzz/h, for the isotope's tabulated quadrupole moment Q (Stone, IAEA, INDC(NDS)-0833, 2021). A site's number counts its element's sites in the structure's order.", "Our tests had no ²H, and no ¹⁴N in a molecule. Where water or a CH₃, NH₃ or NH₄ group turns, a measured coupling is an average, and can be far smaller."], "caution": "Some of these results are doubtful; see the notes after them.", "values": {"sites": {"N1": {"Vzz_1e21_V_per_m2": -4.1, "asymmetry": 0.1, "isotope": "14N", "quadrupole_coupling_size_MHz": 2.03, "highest_NQR_line_MHz": 1.57}, "N2": {"Vzz_1e21_V_per_m2": -4.11, "asymmetry": 0.08, "isotope": "14N", "quadrupole_coupling_size_MHz": 2.03, "highest_NQR_line_MHz": 1.56}, "H1": {"Vzz_1e21_V_per_m2": 2.75, "asymmetry": 0.05, "isotope": "2H", "quadrupole_coupling_size_MHz": 0.19, "highest_NQR_line_MHz": 0.145}, "H2": {"Vzz_1e21_V_per_m2": 2.74, "asymmetry": 0.06, "isotope": "2H", "quadrupole_coupling_size_MHz": 0.19, "highest_NQR_line_MHz": 0.145}, "H3": {"Vzz_1e21_V_per_m2": 2.57, "asymmetry": 0.05, "isotope": "2H", "quadrupole_coupling_size_MHz": 0.178, "highest_NQR_line_MHz": 0.135}, "H4": {"Vzz_1e21_V_per_m2": 2.61, "asymmetry": 0.07, "isotope": "2H", "quadrupole_coupling_size_MHz": 0.18, "highest_NQR_line_MHz": 0.138}, "H5": {"Vzz_1e21_V_per_m2": 2.69, "asymmetry": 0.05, "isotope": "2H", "quadrupole_coupling_size_MHz": 0.186, "highest_NQR_line_MHz": 0.142}, "H6": {"Vzz_1e21_V_per_m2": 2.65, "asymmetry": 0.06, "isotope": "2H", "quadrupole_coupling_size_MHz": 0.183, "highest_NQR_line_MHz": 0.14}, "H7": {"Vzz_1e21_V_per_m2": 2.49, "asymmetry": 0.07, "isotope": "2H", "quadrupole_coupling_size_MHz": 0.172, "highest_NQR_line_MHz": 0.132}, "H8": {"Vzz_1e21_V_per_m2": 2.73, "asymmetry": 0.06, "isotope": "2H", "quadrupole_coupling_size_MHz": 0.188, "highest_NQR_line_MHz": 0.144}, "H9": {"Vzz_1e21_V_per_m2": 2.63, "asymmetry": 0.05, "isotope": "2H", "quadrupole_coupling_size_MHz": 0.182, "highest_NQR_line_MHz": 0.138}, "H10": {"Vzz_1e21_V_per_m2": 2.73, "asymmetry": 0.03, "isotope": "2H", "quadrupole_coupling_size_MHz": 0.188, "highest_NQR_line_MHz": 0.143}, "H11": {"Vzz_1e21_V_per_m2": 2.67, "asymmetry": 0.08, "isotope": "2H", "quadrupole_coupling_size_MHz": 0.184, "highest_NQR_line_MHz": 0.142}, "H12": {"Vzz_1e21_V_per_m2": 2.76, "asymmetry": 0.02, "isotope": "2H", "quadrupole_coupling_size_MHz": 0.191, "highest_NQR_line_MHz": 0.144}, "Co": {"Vzz_1e21_V_per_m2": 6.2, "asymmetry": 0.81, "isotope": "59Co", "quadrupole_coupling_size_MHz": 63.0, "highest_NQR_line_MHz": 12.5}, "C1": {"Vzz_1e21_V_per_m2": 1.18, "asymmetry": 0.89}, "C2": {"Vzz_1e21_V_per_m2": 3.11, "asymmetry": 0.39}, "C3": {"Vzz_1e21_V_per_m2": 3.16, "asymmetry": 0.39}, "C4": {"Vzz_1e21_V_per_m2": 3.1, "asymmetry": 0.34}, "C5": {"Vzz_1e21_V_per_m2": 1.15, "asymmetry": 0.73}, "C6": {"Vzz_1e21_V_per_m2": 3.06, "asymmetry": 0.4}, "C7": {"Vzz_1e21_V_per_m2": -0.72, "asymmetry": 0.9}, "Br1": {"Vzz_1e21_V_per_m2": -3.33, "asymmetry": 0.4, "Vzz_axis": "at 72° to the line to its nearest atom, an H", "isotope": "79Br", "quadrupole_coupling_size_MHz": 24.9, "highest_NQR_line_MHz": 12.8}, "Br2": {"Vzz_1e21_V_per_m2": 44.3, "asymmetry": 0.01, "Vzz_axis": "towards a neighbouring Co", "isotope": "79Br", "quadrupole_coupling_size_MHz": 331, "highest_NQR_line_MHz": 165}}}, "structure": {"cell": {"a": 7.298, "b": 7.419, "c": 8.063, "alpha": 83.3, "beta": 83.36, "gamma": 87.25}, "sites": [["N", "2i", 0.0677, 0.8186, 0.8517], ["N", "2i", 0.1852, 0.9412, 0.1487], ["H", "2i", 0.0263, 0.7326, 0.4908], ["H", "2i", 0.0582, 0.5551, 0.6527], ["H", "2i", 0.1673, 0.3708, 0.3979], ["H", "2i", 0.1711, 0.5626, 0.9352], ["H", "2i", 0.2269, 0.0351, 0.524], ["H", "2i", 0.2365, 0.6652, 0.1995], ["H", "2i", 0.2813, 0.6568, 0.7411], ["H", "2i", 0.3922, 0.9017, 0.4079], ["H", "2i", 0.3974, 0.1447, 0.3875], ["H", "2i", 0.4261, 0.8845, 0.8882], ["H", "2i", 0.43, 0.7964, 0.2032], ["H", "2i", 0.4878, 0.6572, 0.9527], ["Co", "1a", 0, 0, 0], ["C", "2i", 0.029, 0.3273, 0.3836], ["C", "2i", 0.0413, 0.19, 0.2624], ["C", "2i", 0.1855, 0.0451, 0.2666], ["C", "2i", 0.2234, 0.6894, 0.8659], ["C", "2i", 0.3086, 0.0272, 0.4021], ["C", "2i", 0.3106, 0.7841, 0.1366], ["C", "2i", 0.3731, 0.7576, 0.9551], ["Br", "1h", 0.5, 0.5, 0.5], ["Br", "2i", 0.1929, 0.2119, 0.8228]], "relaxed_in": "r²SCAN+rVV10", "starting_structure": "a measured one from the Crystallography Open Database"}, "ground_state": {"method": "r²SCAN+rVV10", "program": "dft", "energy_above_hull_meV_per_atom": 146, "magnetic_order": "none"}, "notes_on_the_results": {"notes": ["By Löwdin's projections, Br1's p orbital along the axis of Vzz holds 1.93 electrons, and the two across it 1.89 each on average; Br2's p orbital along the axis of Vzz holds 1.56 electrons, and the two across it 1.95 each on average. These counts move charge from anions to cations, so they compare only between sites with like neighbours, and to about 0.03 electron. In our tests such counts followed large changes of a gradient, but not always those of about 10%.", "Where the asymmetry is near 1, Vzz's sign and axis say little.", "The remaining notes are on the crystal's structure and ground state.", "In our tests on crystals of molecules, so narrow a gap in r²SCAN+rVV10 was typically 40 to 50% narrower than HSE06's."]}, "run_times": {"this_property": ["r²SCAN+rVV10 single point with electric field gradients (46 atoms, 96 k-points): 21 s on 16 vCPUs (AMD EPYC).", "r²SCAN+rVV10 single point (46 atoms, 96 k-points): 28 s on 16 vCPUs (AMD EPYC).", "Together these used 13 vCPU-minutes."]}}